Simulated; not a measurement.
{"formula": "Ni2Pt6Sn", "space_group": "C2/m", "property": "Bader charges", "method": {"name": "r²SCAN, with Bader's analysis of the density", "program": "our DFT code", "known_error": "In our tests on over 100 crystals, our DFT code's and VASP's mean charges of an element differed by 0.01 e in the median, and by about 0.3 e at most, in perchlorates, where our DFT code's match a calculation with all the electrons."}, "notes": ["Sites are numbered by element in the order of the structure's list, and are given only where an element's atoms differ by 0.05 e or more.", "A Bader charge is not an oxidation state: in a salt it's usually smaller, and in an alloy it also counts how the atoms share the space.", "Our own script averages the atoms' charges, and gives any maximum of the density on a bond between two like atoms of a non-metal or metalloid to those atoms.", "Electrons between the atoms, as in an electride, count as an atom's unless the density has a maximum there.", "The values leave out spin–orbit coupling.", "The remaining notes are on the crystal's structure and ground state.", "r²SCAN can give a metal moments that are too large, or that the real one lacks, and can choose the wrong order."], "caution": "The crystal's structure or ground state is in some doubt; see the notes after the results.", "structure": {"cell": {"a": 8.633, "b": 3.941, "c": 8.22, "beta": 106.69}, "sites": [["Ni", "4i", 0.3221, 0, 0.761], ["Pt", "4i", 0.0047, 0, 0.3266], ["Pt", "4i", 0.3356, 0, 0.4488], ["Pt", "4i", 0.336, 0, 0.109], ["Sn", "2a", 0, 0, 0]], "relaxed_in": "r²SCAN", "starting_structure": "a calculated one from the Alexandria database"}, "values": {"mean_charges_e": {"Ni": 0.44, "Pt": -0.34, "Sn": 1.16}, "charges_of_unlike_sites_e": {"Pt1": -0.31, "Pt2": -0.17, "Pt3": -0.54}, "mean_basin_volumes_Å3": {"Ni": 10.4, "Pt": 16.6, "Sn": 13.4}}, "ground_state": {"method": "r²SCAN", "program": "our DFT code", "energy_above_hull_meV_per_atom": 52, "magnetic_order": "antiferromagnetic", "kind_of_order_is_decided_in_this_method": false}, "notes_on_the_results": {"notes": ["The remaining notes are on the crystal's structure and ground state.", "The magnetic order is undecided, since the lowest states are too close to rank with confidence."]}, "run_times": {"this_property": ["Our DFT code, r²SCAN single point with Bader charges (18 atoms, 392 k-points, spin-polarised): 87 s on 16 vCPUs (AMD EPYC)."]}}